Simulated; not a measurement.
{"formula": "Ti5FeCo6", "space_group": "Immm", "property": "Bader charges", "method": {"name": "r²SCAN, with Bader's analysis of the density", "program": "our DFT code", "known_error": "In our tests on over 100 crystals, our DFT code's and VASP's mean charges of an element differed by 0.01 e in the median, and by about 0.3 e at most, in perchlorates, where our DFT code's match a calculation with all the electrons."}, "notes": ["Sites are numbered by element in the order of the structure's list, and are given only where an element's atoms differ by 0.05 e or more.", "A Bader charge is not an oxidation state: in a salt it's usually smaller, and in an alloy it also counts how the atoms share the space.", "Our own script averages the atoms' charges, and gives any maximum of the density on a bond between two like atoms of a non-metal or metalloid to those atoms.", "Electrons between the atoms, as in an electride, count as an atom's unless the density has a maximum there.", "The remaining notes are on the crystal's structure and ground state.", "r²SCAN puts the magnetic metals Cr, Fe and Co too low in energy beside many of their compounds, so one that has been made can seem unstable, most of all where that element is among its competing phases.", "r²SCAN can give a metal moments that are too large, or that the real one lacks, and can choose the wrong order."], "values": {"mean_charges_e": {"Ti": 1.33, "Fe": 0.12, "Co": -1.13}, "charges_of_unlike_sites_e": {"Co1": -1.04, "Co2": -1.17}, "mean_basin_volumes_Å3": {"Ti": 9.7, "Fe": 12.5, "Co": 15.8}}, "structure": {"cell": {"a": 4.191, "b": 5.924, "c": 12.58}, "sites": [["Ti", "2a", 0, 0, 0], ["Ti", "4i", 0, 0, 0.336], ["Ti", "4j", 0.5, 0, 0.1674], ["Fe", "2d", 0.5, 0, 0.5], ["Co", "4h", 0, 0.2482, 0.5], ["Co", "8l", 0, 0.2512, 0.1656]], "relaxed_in": "r²SCAN", "starting_structure": "a calculated one from the Alexandria database"}, "ground_state": {"method": "r²SCAN", "program": "our DFT code", "energy_above_hull_meV_per_atom": 14, "magnetic_order": "ferromagnetic"}, "run_times": {"this_property": ["Our DFT code, r²SCAN single point with Bader charges (12 atoms, 560 k-points, spin-polarised): 49 s on 16 vCPUs (AMD EPYC)."]}}